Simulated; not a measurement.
{"formula": "Na2Sr2US6", "space_group": "C2/m", "property": "spin–orbit splittings at the band edges", "method": {"name": "r²SCAN with spin–orbit coupling", "program": "dft", "known_error": "In our tests on 11 semiconductors with no atom heavier than tellurium, r²SCAN's split-off energies were typically 5% under the measured ones (in Carrier and Wei, arXiv:cond-mat/0403409), while its gaps are usually too narrow, and its spin splittings have had only one test against measurement (Sakano et al., arXiv:1205.3005)."}, "notes": ["The bands, and so the gap, were made self-consistent with spin–orbit coupling, with no atom moved.", "The crystal has an inversion, which with time reversal keeps every level twofold, so no band's spins are split.", "Coordinates of k are in the reciprocal axes of the conventional cell.", "The remaining notes are on the crystal's structure and ground state.", "The gap in r²SCAN+rVV10 is typically 20 to 30% too narrow, by our tests.", "With spin–orbit coupling a gap in r²SCAN+rVV10 is usually too narrow, so it needn't be nearer the real one than the gap without."], "structure": {"cell": {"a": 7.324, "b": 12.217, "c": 6.839, "beta": 110.63}, "sites": [["Na", "4g", 0, 0.1727, 0], ["Sr", "4h", 0, 0.337, 0.5], ["U", "2c", 0, 0, 0.5], ["S", "4i", 0.2088, 0, 0.2707], ["S", "8j", 0.2224, 0.1496, 0.7317]], "relaxed_in": "r²SCAN+rVV10", "starting_structure": "a calculated one from the Alexandria database"}, "values": {"r²SCAN_gap_without_the_coupling_eV": 1.17, "r²SCAN_gap_with_the_coupling_eV": 1.02, "valence_top_at": "zone-boundary point k = (0.5, 0.5, −0.5)", "conduction_bottom_at": "zone-boundary point k = (0, 0, 0.5)", "valence_spin_splitting_meV": 0, "valence_spin_splitting_coefficient_α_eV_Å": 0, "conduction_spin_splitting_meV": 0, "conduction_spin_splitting_coefficient_α_eV_Å": 0}, "ground_state": {"method": "r²SCAN+rVV10", "program": "dft", "energy_above_hull_meV_per_atom": 73, "magnetic_order": "none"}, "notes_on_the_results": {"notes": ["Without the coupling, neither edge is a threefold level that lies clear of the other bands, so no split-off energy is given."]}, "run_times": {"this_property": ["r²SCAN single point, 2 runs (11 atoms): 17 s (36 k-points) and 38 s (135 k-points) on 4 vCPUs (Intel Xeon).", "r²SCAN single point with band energies (11 atoms, 36 k-points, bands at 85 k-points): 16 s on 16 vCPUs (Intel Xeon).", "r²SCAN single point with band energies (11 atoms, 36 k-points, bands at 56 k-points): 30 s on 4 vCPUs (Intel Xeon).", "r²SCAN+SOC single point with band energies (11 atoms, 36 k-points, with a search for the band edges over many further k-points): 16 s on 16 vCPUs (Intel Xeon).", "Together these used 14 vCPU-minutes."]}}